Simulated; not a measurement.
{"formula": "Ag2PbInF8", "space_group": "P-1", "property": "relaxed structure and formation energy", "method": {"name": "r²SCAN", "program": "dft", "known_error": "On oxides and halides in our tests, it missed measured formation enthalpies by 0.07 eV per atom and volumes by 1% on average. Its competing phases and elements may have used any of our builds. Put on one zero, their energies agreed within 0.13 meV per atom in nine of ten, but about one magnetic run in fifty ended in another state."}, "notes": ["The values with spin–orbit coupling rest on a further run, with no atom moved and the spins started along c. All the others leave it out. In our tests on four compounds of Pb, formation energies lay 0.12 eV per atom below measured enthalpies on average without the coupling, and 0.03 below with it.", "The hull is built from a list of measured and predicted phases of these elements, in the same method. Most of those were relaxed by a learned potential and then loosely by DFT, which in a few left the potential's cell as it was.", "In our tests the cohesive energies of 22 transition metals missed by 0.4 eV per atom on average, and a compound carries its elements' errors in proportion.", "Without spin–orbit coupling, which lowers free atoms of Tl, Pb, Bi and Po, the cohesive energy is too high.", "A label such as F1 counts that element's sites, in the structure's order.", "The formation energy is relative to fcc Ag, fcc Pb, tetragonal In and F₂ molecules.", "Our list of phases has no other structure of this formula, so none was compared.", "r²SCAN can choose the wrong magnetic order, or give one to a crystal that really has none."], "caution": "Some of these results are doubtful; see the notes after them.", "structure": {"cell": {"a": 4.272, "b": 5.478, "c": 7.5, "alpha": 92.6, "beta": 89.68, "gamma": 94.3}, "sites": [["Ag", "2i", 0.4822, 0.4954, 0.7452], ["Pb", "1a", 0, 0, 0], ["In", "1b", 0, 0, 0.5], ["F", "2i", 0.0683, 0.7668, 0.2751], ["F", "2i", 0.0633, 0.7642, 0.7075], ["F", "2i", 0.4284, 0.2288, 0.51], ["F", "2i", 0.4978, 0.2637, 0.0115]], "relaxed_in": "r²SCAN", "before_relaxation": {"source": "a calculated one from the Alexandria database", "space_group": "P-1", "cell": {"a": 4.615, "b": 5.567, "c": 7.527, "alpha": 93.54, "beta": 90.12, "gamma": 92.74}, "sites": [["Ag", "2i", 0.474, 0.4905, 0.7467], ["Pb", "1a", 0, 0, 0], ["In", "1b", 0, 0, 0.5], ["F", "2i", 0.1124, 0.7765, 0.2728], ["F", "2i", 0.1178, 0.7816, 0.7079], ["F", "2i", 0.3766, 0.2377, 0.509], ["F", "2i", 0.445, 0.2619, 0.0153]]}}, "values": {"formation_energy_eV_per_atom": -2.078, "energy_above_hull_meV_per_atom": 44, "cohesive_energy_eV_per_atom": 3.58, "band_gap_eV": 0.05, "gap_is_direct": false, "least_direct_gap_eV": 0.09, "density_g_per_cm3": 6.55, "volume_Å3_per_atom": 14.57, "magnetic_order": "ferromagnetic", "kind_of_order_is_decided_in_this_method": false, "net_moment_μB_per_formula_unit": 1.0, "formation_energy_with_spin_orbit_eV_per_atom": -2.045, "band_gap_with_spin_orbit_eV": 0.05, "dimensions_of_bonding": 3, "is_polar": false, "nearest_neighbours_Å": {"In–F": 2.1, "Ag–F": 2.2, "Pb–F": 2.48}, "neighbours": {"Ag": "8 F at 2.20 to 2.81 Å [distorted AgF₈ cube]", "Pb": "8 F at 2.48 to 2.67 Å [distorted PbF₈ cube]", "In": "6 F (4 at 2.10 and 2 at 2.14 Å) [InF₆ octahedron, angles 78 to 102°; 2 more F at 2.83 Å]", "F1": "1 In at 2.10 Å, 2 Ag at 2.48 and 2.66 Å and 1 Pb at 2.51 Å", "F2": "1 In at 2.10 Å, 2 Ag at 2.43 and 2.81 Å and 1 Pb at 2.52 Å", "F3": "1 In at 2.14 Å and 2 Ag at 2.24 and 2.50 Å", "F4": "2 Ag at 2.20 and 2.42 Å and 2 Pb at 2.48 and 2.67 Å"}, "shortest_distances_of_other_pairs_Å": {"Ag–Ag": 3.68, "Ag–In": 3.71, "Pb–In": 3.75, "Ag–Pb": 3.85}, "lowest_mixture_of_other_formulas": [{"formula": "Pb2InF7", "space_group": "P2_1/c", "share_of_atoms": 0.417, "formation_energy_eV_per_atom": -2.689, "structure_is_from": "the Materials Project"}, {"formula": "Ag2InF5", "space_group": "Pnma", "share_of_atoms": 0.333, "formation_energy_eV_per_atom": -2.009, "structure_is_from": "Alexandria"}, {"formula": "AgF2", "space_group": "Pbca", "share_of_atoms": 0.25, "formation_energy_eV_per_atom": -1.328, "structure_is_from": "the Materials Project"}], "energy_above_that_mixture_meV_per_atom": 44}, "notes_on_the_results": {"notes": ["DFT reaches this structure both by itself and after a learned potential has taken the relaxation's first steps. No distortion of lower symmetry was looked for, except any that an order of spins or orbitals brings, so the crystal may be unstable against one.", "The lowest orders that were compared lie within 1 meV per magnetic atom of each other, so in this method the crystal would order only below about 10 K, if at all, unless other pairs of spins couple more strongly.", "Through its 8 F, Ag shares edges with 4 Ag, 4 Pb and 2 In, and corners with 2 In. Through its 8 F, Pb shares edges with 8 Ag, 2 Pb and 2 In. Through its 6 F, In shares edges with 4 Ag and 2 Pb, and corners with 4 Ag.", "The magnetic order is undecided, since the lowest states are too close to rank with confidence.", "The band gap is indirect, from a point near k = (0.36, −0.07, 0.33) to the zone-boundary point k = (0, 0.5, −0.5). Both edges of the gap belong to the minority spin. The least direct gap within one spin lies at the zone-boundary point k = (0, 0.5, −0.5). Here k is in the reciprocal axes of the conventional cell.", "Spin–orbit coupling changes the gap by at most a third, and on average narrows the direct gaps by under a third of the least one, so the bands are taken not to be inverted by it.", "Without a U, the gap in r²SCAN of a compound with moments on an open d shell can be several times too narrow."]}, "run_times": {"relaxation_and_ground_state": ["The learned potential PET-MAD, first guess at the structure, which DFT may not use (12 atoms): 13 s on 4 vCPUs (Intel Xeon).", "r²SCAN single point, 3 runs (12 atoms): from 19 s (48 k-points, spin-polarised) to 27 s (112 k-points, light settings) on 4 vCPUs (Intel Xeon), summing to 67 s.", "r²SCAN single point, 37 runs (spin-polarised): from 8 s (12 atoms, 112 k-points, light settings) to 2.6 min (48 atoms, 144 k-points) on 16 vCPUs, summing to 14 min.", "r²SCAN relaxation, 6 runs (spin-polarised): from 13 s (12 atoms, 80 k-points, 2 steps) to 2.2 min (24 atoms, 60 k-points, 4 steps) on 16 vCPUs (Intel Xeon), summing to 5.4 min.", "r²SCAN single point with band energies, 4 runs (12 atoms, spin-polarised): from 24 s (160 k-points, bands at 20 k-points) to 66 s (576 k-points, bands at 645 k-points) on 16 vCPUs, summing to 3.2 min.", "r²SCAN+SOC single point with band energies, 2 runs (12 atoms, 160 k-points): 64 s (with a search for the band edges over many further k-points) and 79 s (bands at 20 k-points) on 16 vCPUs (Intel Xeon).", "Together these used 6.9 vCPU-hours."]}}